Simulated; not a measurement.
{"formula": "Ba3Bi2ThO9", "space_group": "P-3m1", "property": "plasma frequency and Fermi velocity", "method": {"name": "r²SCAN", "program": "The DFT code and BoltzTraP2 26.3.1", "known_error": "In our tests on 28 metals, its plasma frequencies missed the measured ones by 13% in the median and were mostly too high, most of all in the magnets Fe and FeSn, at 1.7 and 2.6 times the measured."}, "notes": ["BoltzTraP2 interpolated the bands from 4446 irreducible k-points. The sums over the Fermi surface are at 300 K, without spin–orbit coupling. The plasma frequency is Drude's, unscreened. All electrons are taken to have one mean free path λ, which isn't calculated. Correlations that make electrons heavier are left out."], "caution": "Some of these results are doubtful; see the notes after them.", "structure": {"cell": {"a": 6.268, "c": 7.704}, "sites": [["Ba", "1a", 0, 0, 0], ["Ba", "2d", "1/3", "2/3", 0.3135], ["Bi", "2d", "1/3", "2/3", 0.8345], ["Th", "1b", 0, 0, 0.5], ["O", "3e", 0.5, 0, 0], ["O", "6i", 0.1696, 0.8304, 0.671]], "relaxed_in": "r²SCAN", "starting_structure": "a calculated one from the Alexandria database"}, "values": {"plasma_frequency_eV": 0.84, "rms_fermi_velocity_1e5_m_per_s": 4.54, "resistivity_times_mean_free_path_1e-16_ohm_m2": 334, "lowest_plasma_frequency_eV": 0.4, "highest_plasma_frequency_eV": 0.98, "resistivity_times_mean_free_path_along_best_axis_1e-16_ohm_m2": 245, "resistivity_times_mean_free_path_along_worst_axis_1e-16_ohm_m2": null}, "ground_state": {"method": "r²SCAN", "program": "dft", "energy_above_hull_meV_per_atom": 55, "magnetic_order": "none"}, "notes_on_the_results": {"notes": ["The plasma frequency is 0.98 eV in the ab plane and 0.40 along c, with a root mean square of 0.84. On their own k-mesh, these sums have 0.023 states per eV and atom at the Fermi level.", "The resistivity times λ is 245 × 10⁻¹⁶ Ω m² in the ab plane and 1200 along c, with a harmonic mean of 334. A product of over 999 isn't given as a value, since it is only rough, and the k-mesh's noise can make it far too low.", "In this method it has few carriers, whose number rests on a slight overlap of the bands, so these figures are only rough.", "The remaining notes are on the crystal's structure and ground state.", "The ground state's bands, in r²SCAN, touch or overlap only slightly, and that functional can close a real gap."]}, "run_times": {"this_property": ["r²SCAN single point with band energies, 15 runs (15 atoms, 240 k-points): from 6 s (bands at 38 k-points) to 45 s (bands at 1,111 k-points) on 16 vCPUs (Intel Xeon), summing to 6.6 min.", "BoltzTraP2, band interpolation and Boltzmann transport, 5 runs (15 atoms, 2 bands): from 1 s (38 irreducible k-points) to 12 s (1,661 irreducible k-points) on 4 vCPUs (AMD EPYC), summing to 19 s.", "BoltzTraP2, band interpolation and Boltzmann transport (15 atoms, 2 bands, 4,446 irreducible k-points): 75 s on 32 vCPUs (Intel Xeon).", "Together these used 2.4 vCPU-hours."]}}